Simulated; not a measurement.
{"conductor": "IrAl (CsCl type)", "space_group": "Pm-3m (221)", "shape": "a free-standing wire along [100]", "atoms_in_the_bare_cut's_repeat": "Al3Ir3", "nominal_diameter_nm_at_r²SCAN's_lattice": 0.59, "series": ["The wires of IrAl (CsCl type) along [100]"], "about": "The ballistic conductance counts the channels that are open along the current, with the atoms at rest. It's the most that this perfect periodic structure could pass, with ideal contacts, and isn't a resistivity: a real line conducts far less once it's longer than a mean free path, and roughness can scatter its surface's states most.", "method": "Plane-wave PAW DFT in VASP, in r²SCAN, PBEsol, RPBE and PBEsol+SOC, at 450 eV, with the datasets Al and Ir, about 11 Å of vacuum and no dipole correction. The structure is r²SCAN's, and in PBEsol and RPBE it's scaled evenly to that method's own bulk volume, without being relaxed again. PBEsol+SOC adds spin–orbit coupling to PBEsol's converged potential, without further self-consistency. The self-consistent run, which gives the work function, has a Gaussian smearing of 0.06 eV, and k-points that span 60 Å or more. In its fixed potential we took the bands and their slopes at 85 k-points in r²SCAN, on a mesh that is 5 times as fine near the Fermi level. Our own script then continued each level linearly across its cell of that mesh, found the chemical potential at 300 K, and averaged the number of open channels over the electrons' energies. The bulk's values are calculated likewise, along the same direction. The nominal diameter and cross-section are those of a cylinder that holds the conductor's atoms at the bulk's mean volume for an atom. The excess energy is at 0 K, over as much of the bulk crystal as its atoms make. 1 fΩ m² is 10⁻¹⁵ Ω m², and one quantum is 77.5 µS.", "structure_found_by": "Of the round cuts of about this diameter through the crystal, we took the one that breaks the fewest bonds for its girth and keeps near the formula, by a count of bonds and not by DFT. It keeps r²SCAN's bulk lattice along its axis, in the shortest repeat. PBEsol relaxed all its atoms, both as cut and from a shaken start with no symmetry. The shaken one ended no lower, to within 4 meV, so r²SCAN then relaxed the other. Longer repeats and other packings weren't searched, so it needn't be the lowest form, and a real wire might reconstruct or break up. r²SCAN's relaxation has 0.1 eV of smearing, and k-points that span 40 Å or more. With those it also tried a start with parallel moments and one with mixed signs. The cell is 0.027 eV lower with moments, so it was relaxed again with them, and the other methods start from those. Each method's final run also started from larger moments, whose state is taken, with no further relaxation, if it's over 3 meV lower. r²SCAN was also searched again with its final run's settings, from parallel and mixed moments, and the lowest settled state is taken if it's over 3 meV lower, in that method alone and with no further relaxation. Another magnetic order may be lower still.", "tests": "Our sums gave free electrons' exact conductance within 1% in one, two and three dimensions, but they can miscount at a node or a small gap, usually upwards, unless the mesh there is very fine. Several metals' bulk conductances are within about 1% of those that a second code, our DFT code, gave by another method, and CoSi's and CuAl2's within 3%. A finer mesh moved most tested bulks' by at most about 1%. In six wires, of Cu, Ru, Mo, NiAl, CoSi and NbAs, a cutoff of 600 eV, 5 Å more vacuum or denser k-points in the self-consistent run moved r²SCAN's conductance by at most 1.3%, its excess energy by 0.2% and its work function by 0.09 eV (2%). Two other settings matter more. ", "lab_check": "The conductance hasn't been checked against measurements. The work functions missed our check, on 24 clean faces of ten elements, in films of 1.5 nm or more, against Derry, Kern and Worth's recommended values (as arXiv:1902.07811 quotes them). On average r²SCAN's were 0.28 eV (5.9%) off, PBEsol's 0.20 eV (4.2%) and RPBE's 0.41 eV (8.7%), mostly too low, where our mark was 5%. Their changes between faces were 38 to 43% off, against a mark of 35%, though about 89% had the right sign.", "doubts": ["Some of these results are doubtful; see the notes after them."], "results": {"r²SCAN": {"ballistic_conductance_along": {"[100]": {"in_quanta_of_2e2_over_h": 4.0, "per_area_of_the_cross_section_per_fOhm_m2": 1.15, "the_bulk's_per_fOhm_m2": 0.322, "over_the_bulk's": 3.57, "quanta_with_the_chemical_potential_shifted_by_eV": {"-0.2": 4.56, "-0.1": 4.09, "+0.1": 3.93, "+0.2": 3.38}, "percent_in_the_up_spin": 50, "conductivity_over_the_bulk's_if_all_states_had_one_lifetime": 2.73}}, "density_of_states_at_the_chemical_potential_per_eV_and_atom_of_the_conductor": 0.484, "the_bulk's_density_of_states": 0.181, "work_function_eV": 4.47, "excess_energy_eV_per_atom": 1.59, "excess_energy_per_nominal_surface_J_m2": 2.78, "moments_in_the_atoms'_spheres_muB": {"least": -0.02, "most": 0.37, "sum": 0.76}}, "PBEsol": {"lengths_scaled_by": 0.9989, "ballistic_conductance_along": {"[100]": {"in_quanta_of_2e2_over_h": 4.98, "per_area_of_the_cross_section_per_fOhm_m2": 1.44, "the_bulk's_per_fOhm_m2": 0.343, "over_the_bulk's": 4.2, "quanta_with_the_chemical_potential_shifted_by_eV": {"-0.2": 3.83, "-0.1": 4.7, "+0.1": 4.64, "+0.2": 3.47}, "conductivity_over_the_bulk's_if_all_states_had_one_lifetime": 2.48}}, "density_of_states_at_the_chemical_potential_per_eV_and_atom_of_the_conductor": 0.883, "the_bulk's_density_of_states": 0.194, "work_function_eV": 4.51, "excess_energy_eV_per_atom": 1.641, "excess_energy_per_nominal_surface_J_m2": 2.87, "moments_in_the_atoms'_spheres_muB": "none"}, "RPBE": {"lengths_scaled_by": 1.0122, "ballistic_conductance_along": {"[100]": {"in_quanta_of_2e2_over_h": 4.1, "per_area_of_the_cross_section_per_fOhm_m2": 1.15, "the_bulk's_per_fOhm_m2": 0.345, "over_the_bulk's": 3.34, "quanta_with_the_chemical_potential_shifted_by_eV": {"-0.2": 4.3, "-0.1": 4.4, "+0.1": 4.36, "+0.2": 3.83}, "percent_in_the_up_spin": 50, "conductivity_over_the_bulk's_if_all_states_had_one_lifetime": 2.23}}, "density_of_states_at_the_chemical_potential_per_eV_and_atom_of_the_conductor": 0.686, "the_bulk's_density_of_states": 0.21, "work_function_eV": 4.33, "excess_energy_eV_per_atom": 1.356, "excess_energy_per_nominal_surface_J_m2": 2.31, "moments_in_the_atoms'_spheres_muB": {"least": -0.01, "most": 0.26, "sum": 0.56}}, "PBEsol+SOC": {"lengths_scaled_by": 0.9989, "ballistic_conductance_along": {"[100]": {"in_quanta_of_2e2_over_h": 4.15, "per_area_of_the_cross_section_per_fOhm_m2": 1.2, "the_bulk's_per_fOhm_m2": 0.326, "over_the_bulk's": 3.68, "quanta_with_the_chemical_potential_shifted_by_eV": {"-0.2": 4.0, "-0.1": 4.51, "+0.1": 3.98, "+0.2": 3.5}, "conductivity_over_the_bulk's_if_all_states_had_one_lifetime": 2.08}}, "density_of_states_at_the_chemical_potential_per_eV_and_atom_of_the_conductor": 0.88, "the_bulk's_density_of_states": 0.198}}, "agreement_on_the_conductance_per_area": {"[100]": {"range_across_methods_as_percent_of_their_mean": 23, "it_is": "above the bulk's in every method"}}, "inside_the_wire": {"about": "In r²SCAN. The shares of the conductance along [100] weigh each state by its projections on the atoms' spheres, which favour d orbitals.", "a_bond_joins_atoms_of_the_ideal_cut_within_A": 3.11, "percent_of_the_bulk's_bonds_lost": 43, "mean_change_in_a_bond's_length_percent": -2.9, "widest_distance_across_between_nuclei_A": 4.4, "percent_of_atoms_that_lost_a_bond": 100, "percent_of_the_conductance_on_those": 100}, "structure_in_r²SCAN": {"repeat_A": [[2.994, 0.0, 0.0]], "currents'_directions": {"[100]": [1.0, 0.0, 0.0]}, "atoms_A": [["Ir", 0.0, 3.121, 5.995], ["Al", 1.497, 4.659, 7.532], ["Al", 1.497, 1.874, 7.518], ["Ir", 0.0, 3.206, 8.917], ["Al", 1.497, 4.645, 4.748], ["Ir", 0.0, 6.044, 6.08]], "their_moments_muB": [0.39, 0.0, -0.01, 0.26, -0.01, 0.26]}, "notes_on_the_results": {"doubts": ["It has moments in r²SCAN, unlike the bulk in these runs. r²SCAN tends to overestimate a metal's moments, so they may be too large or spurious.", "The methods differ by over half on the largest moment, which is part of their spread.", "Its moments gain only 27 meV, on few k-points, and weren't checked on denser ones, which removed some such gains in other wires.", "In r²SCAN a start from larger moments didn't settle or gave no result."]}, "run_times": ["r²SCAN relaxation of a bulk crystal, in VASP, 2 runs (2 atoms): 14 to 30 s each on 16 vCPUs (AMD EPYC, Intel Xeon).", "r²SCAN bands of a bulk crystal, in VASP (2 atoms): 259 s on 16 vCPUs (AMD EPYC).", "PBEsol relaxation of a bulk crystal, in VASP, 2 runs (2 atoms): 6 to 9 s each on 16 vCPUs (AMD EPYC, Intel Xeon).", "PBEsol bands of a bulk crystal, in VASP (2 atoms): 107 s on 16 vCPUs (AMD EPYC).", "RPBE relaxation of a bulk crystal, in VASP, 2 runs (2 atoms): 5 to 11 s each on 16 vCPUs (Intel Xeon).", "RPBE bands of a bulk crystal, in VASP (2 atoms): 81 s on 16 vCPUs (AMD EPYC).", "PBEsol bands with spin–orbit coupling of a bulk crystal, in VASP (2 atoms): 202 s on 16 vCPUs (Intel Xeon).", "PBEsol relaxation of a wire, in VASP, 2 runs (6 atoms): 39 to 47 s each on 16 vCPUs (Intel Xeon).", "r²SCAN relaxation of a wire, in VASP, 2 runs (6 atoms): 46 to 362 s each on 16 vCPUs (Intel Xeon).", "r²SCAN single point of a wire, in VASP, 5 runs (6 atoms): 109 to 553 s each on 16 vCPUs (AMD EPYC, Intel Xeon).", "r²SCAN bands of a wire, in VASP (6 atoms): 525 s on 16 vCPUs (Intel Xeon).", "r²SCAN single point of a bulk crystal, in VASP (2 atoms): 49 s on 16 vCPUs (Intel Xeon).", "PBEsol bands of a wire, in VASP (6 atoms): 310 s on 16 vCPUs (AMD EPYC).", "PBEsol single point of a wire, in VASP (6 atoms): 45 s on 16 vCPUs (AMD EPYC).", "PBEsol single point of a bulk crystal, in VASP (2 atoms): 24 s on 16 vCPUs (Intel Xeon).", "RPBE bands of a wire, in VASP (6 atoms): 223 s on 16 vCPUs (AMD EPYC).", "RPBE single point of a wire, in VASP (6 atoms): 35 s on 16 vCPUs (Intel Xeon).", "RPBE single point of a bulk crystal, in VASP (2 atoms): 24 s on 16 vCPUs (Intel Xeon).", "PBEsol bands with spin–orbit coupling of a wire, in VASP (6 atoms): 391 s on 16 vCPUs (Intel Xeon)."]}